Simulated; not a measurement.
{"formula": "Ni2GaSeS2", "space_group": "P1", "property": "magnetic ordering temperature, exchange couplings and magnons", "method": {"name": "r²SCAN fit to collinear orders' energies, with a classical Monte Carlo", "program": "The DFT code and UppASD 6.0.2", "known_error": "On insulators in our tests, it came within a quarter of the measured ordering temperature for 8 of 17, and was mostly too high."}, "notes": ["These values belong to the calculated collinear order, which may well not be the real one, and another order would have others.", "The Curie–Weiss temperature is much rougher than an ordering temperature, and can have the wrong sign where couplings compete.", "With the same couplings, quantum spins S would have mean-field and Curie–Weiss temperatures (S + 1)/S times as large as these classical ones.", "For Cr, Mn, Fe and Ni, r²SCAN's couplings are about 1.2 to 2.2 times too strong (judging by Alaei et al., arXiv:2504.15764). Classical spins order too low, which partly hides that in the temperature.", "An element's sites are numbered as they come in the structure.", "The remaining notes are on the crystal's structure and ground state.", "r²SCAN's large moments can open a gap in a chalcogenide or pnictide of Fe, Co or Ni that is really a metal, as FeSe is, though a real gap may also be over twice as wide.", "r²SCAN can choose the wrong magnetic order, or give one to a crystal that really has none."], "caution": "Some of these results are doubtful; see the notes after them.", "values": {"neel_temperature_K": null}, "structure": {"cell": {"a": 6.437, "b": 6.474, "c": 6.561, "alpha": 70, "beta": 78.77, "gamma": 60.87}, "sites": [["Ni", "1a", 0, 0, 0], ["Ni", "1a", 0.0487, 0.4553, 0.4809], ["Ni", "1a", 0.3882, 0.3457, 0.9805], ["Ni", "1a", 0.7027, 0.1789, 0.521], ["Ga", "1a", 0.3555, 0.8129, 0.5114], ["Ga", "1a", 0.7179, 0.6359, 0.0114], ["Se", "1a", 0.3542, 0.9644, 0.1161], ["Se", "1a", 0.7189, 0.7741, 0.6145], ["S", "1a", 0.0341, 0.1035, 0.6423], ["S", "1a", 0.0468, 0.6123, 0.119], ["S", "1a", 0.3486, 0.4431, 0.6221], ["S", "1a", 0.6975, 0.2717, 0.1539]], "relaxed_in": "r²SCAN", "starting_structure": "a calculated one from the Open Quantum Materials Database"}, "ground_state": {"method": "r²SCAN", "program": "dft", "energy_above_hull_meV_per_atom": 54, "magnetic_order": "antiferromagnetic"}, "notes_on_the_results": {"notes": ["The fit is too poor for any of the figures below to be given as a value. Such a misfit comes from couplings of more than two spins, from orbitals that are filled differently in different orders, or from longer couplings than could be fitted.", "The couplings are from the energies of collinear orders, with the relaxed crystal held. 124 runs were made, in cells of up to 48 atoms, of which 21 are left out, for moments that changed their sizes or directions. The k-meshes have 24 to 48 points.", "They are fitted to E = −Σ J e·e over pairs of unit vectors, so a positive J favours parallel spins. There are 8 couplings, out to 3.8 Å, which take in those of longer bonds. The fit has no separate term for one bond within that reach, at 3.77 Å, so its coupling is either missing or taken in by others. The fit misses the energies by 6.4 meV per spin, where those energies span 81 meV per spin. The spins are Ni4 1.4, Ni3 1.5, Ni1 1.4 and Ni2 1.4 μB, by the orders' net moments.", "The chief couplings in meV, each with the first atom's number of such neighbours and how their spins lie: Ni4–Ni2 +43.9 (1 at 3.40 Å, parallel), +11.2 (1 at 3.71 Å, opposed); Ni3–Ni1 +42.6 (1 at 3.46 Å, parallel), +12.8 (1 at 3.76 Å, parallel); Ni4–Ni3 +20.5 (1 at 3.47 Å, parallel); Ni4–Ni1 +28.3 (1 at 3.55 Å, parallel); Ni3–Ni2 −8.3 (1 at 3.65 Å, parallel); Ni1–Ni2 +20.2 (1 at 3.74 Å, parallel).", "All of one atom's couplings add up to: Ni4 +81.5, Ni3 +67.5, Ni1 +104, Ni2 +44.6 meV. In such a sum each counts as positive where it favours this order. In the model, parallel spins lie 5.6 meV per spin below this order, with the structure held.", "Cooled in UppASD, the model ends in another collinear order, 9.7 meV per spin below this order. That gain is 20.8% of the cooled state's energy. In that state the Ni3–Ni2 pairs at 3.65 Å that are parallel in this order have a mean cosine of −1.00, and the Ni4–Ni2 pairs at 3.71 Å that are opposed in this order have a mean cosine of +1.00. The gain is under twice what the fit misses its own energies by, so it doesn't show which state is really lower.", "In a classical Monte Carlo (UppASD) the cooled state orders at 130 K, against 366 K in mean field. That state isn't the collinear order that was calculated. The Curie–Weiss temperature is +327 K for these classical spins.", "The remaining notes are on the crystal's structure and ground state.", "The crystal's relaxation began in space group Cc with 12 atoms in the primitive cell, and didn't keep that symmetry."]}, "run_times": {"this_property": ["r²SCAN single point, 124 runs (spin-polarised): from 27 s (24 atoms, 48 k-points) to 7.7 min (48 atoms, 36 k-points) on 16 vCPUs (AMD EPYC), summing to 3.3 h.", "UppASD, classical Heisenberg Monte Carlo temperature scan with the model's ground state (8 spins and 16 couplings per cell, supercells of some thousands of spins): 33 s on 16 vCPUs (AMD EPYC).", "Together these used 53 vCPU-hours."]}}